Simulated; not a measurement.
{"title": "A matched pair for the selective deposition of HfO₂: HfCp(NMe₂)₃, with C₆H₆ as the inhibitor, on Ru(0001) and on HfO₂", "precursor": "HfCp(NMe₂)₃ [(cyclopentadienyl)tris(dimethylamido)hafnium]", "inhibitor": "C₆H₆ [benzene]", "series": ["Selective deposition: HfCp(NMe₂)₃ [(cyclopentadienyl)tris(dimethylamido)hafnium], after each inhibitor, on two surfaces. The first is bare Ru(0001), and the second is amorphous HfO₂ with 6.7 OH per nm²"], "method": "Plane-wave PAW DFT, on periodic slabs. Learned potentials quenched any glass and proposed the poses and paths, and r²SCAN+rVV10 refined the lowest, so it gives the structures, bond lengths and charges. The other functionals' energies are single points on those structures, with hybrids only where the slab has a gap. A lower pose or path may exist, and only a few sorts of first reaction were searched. On a layer those were up to three sorts at what is left of the surface, and one attack on the inhibitor.", "known_errors": "Such calculations failed our test of whether they predict a measured selectivity. A kinetic rule, which we fixed beforehand, turned their energies into a call of growth on one surface, on the other, or with no selectivity. It was right for 22 of 50 published cases (44%), where always saying “no selectivity” is right for 25. Of the 25 selective cases it got 6 and had 3 backwards, and it called 9 of the other 25 selective. Where all the functionals agreed it was right for 19 of 38. On 24 further cases it got 11, as does that same guess. This tests the slabs, the energies and that rule together, and says nothing of any one energy's accuracy. The simpler comparisons of rates that are given here weren't tested themselves, and neither they nor the methods' agreement should be read as a forecast of whether or where a film grows. Each surface is one small, ideal patch, which is taken to stay as it is. A rate is that of the most reactive site that was found, however scarce, so a face with few such sites can seem as reactive as one with many. Steps, grain boundaries, dirt, later reactions, the precursor's decomposition in the gas and the growth of nuclei are left out, so a ratio of first steps' rates isn't a film's selectivity. This method's transition states missed our check against measurements: r²SCAN+rVV10 put 18 of 19, mostly of small molecules on silicon and metals, lower against the gas than experiments do, and was off by 0.38 eV on average (76% of their mean size, or 3.7 decades in a rate at 250 °C), and rev-vdW-DF2 by 0.30 eV (59%). A second check judged r²SCAN+rVV10's mean errors by pass marks that we fixed beforehand. Its measurements are mostly of small molecules, and its desorptions mostly of weakly bound ones, near 200 K. The 55 free-energy barriers to desorption from metals were 22% off, mostly too high, which passes, but is no better than guessing one value for all (rev-vdW-DF2 was 30% off, mostly too low, and misses). Without Au and Ag r²SCAN+rVV10's error is 32%, which would miss. The 31 on bare oxides and graphite were 18% off, which passes (rev-vdW-DF2 was 29% off, and misses). The 20 prefactors of desorption were 1.5 decades off, mostly too high, which only just passes, but is no better than guessing one value for all. The 16 free-energy barriers to a first reaction on metals were 26% off, mostly too low, which misses (rev-vdW-DF2 was 26% off, mostly too low, and misses). The 14 free-energy barriers to a layer's decomposition on metals were 51% off, mostly too high, which misses, and is no better than guessing one value for all (rev-vdW-DF2 was 50% off, and misses). The worst was four times too high, in a perfect layer that left its fragments no free site, and 3 more layers gave no value. The 10 chances that a precursor reacts at a collision were 4.2 decades off, too high in 8, which misses, and is no better than guessing one value for all (rev-vdW-DF2 was 4.0 decades off, too high in 8, and misses). About half of those references are our estimates from the dose that saturates a face, whereas the calculation is for its best site. The 12 chances that H₂ or CH₄ reacts at a collision with a metal were 1.6 decades off, too high in 12, which passes (rev-vdW-DF2 was 1.0 decades off, too high in 10, and passes). The 43 full layers' densities were 27% off, which misses. On metals the outcome was right for 42 of 43 molecules that react on heating, and 18 of 27 that leave whole, which misses. Another 5 of its slowest cases hadn't ended. No rate was checked for a precursor of Mo, Ru or Hf, on a native oxide, or for any precursor on a layer.", "definitions": "Energies are electronic ones, in eV, with no zero-point term. A binding energy, a top and a reaction energy count from the surface and the molecule apart, and are negative where they lie lower. A reaction's top is its highest saddle, or what stands in for one, and its products may lie higher still. Its barrier is that top above the whole molecule's bound state, as it's given. No barrier was searched between that state and the gas or a path's start, so the desorption barrier is taken as the binding's size. A reaction's values are those of the site where its path was followed, and its product may lie lower at another. A table of the fastest reaction's rates takes each method's own fastest at each temperature. But on a layer each reaction's way in from the gas was followed too, and gives the top where it's the harder step. A star marks what is bound to the surface, and ·H a molecule or ligand that has taken up a hydrogen.", "rates": {"about": "Rates are by transition-state theory, from each named method's energies on r²SCAN+rVV10's structures, with a value for each temperature. The spread is the range of the methods' logarithms. rev-vdW-DF2 and optB88-vdW are close kin, so their agreement shows little. Gases are ideal, with their translation, rigid rotation, symmetry number and spin. Calculated vibrations are r²SCAN+rVV10's harmonic ones, of the whole molecule and of the surface's light atoms that it engages. A small imaginary one counts as real, and any under 50 cm⁻¹ is raised to that. Estimated vibrations come from a rule of ours, which turns a gas's rigid motions into soft vibrations and is fitted to calculated ones, so their prefactors are only typical ones. On 919 calculated states, most of them outside that fit, it misses the free energy's thermal part by 12% on average (about 13-fold in a rate at 280 °C), and by far more with bulky ligands, so it's shifted to match a like calculated state where there is one. For a bulky precursor that is bonded or reacting on an insulator's layer, that shift instead comes from fits of ours to how tightly its structure is held, made on about 4,000 calculated states. With each face left out in turn, they miss those states' thermal part by 5% on average (about threefold in a rate at 250 °C). They're less sure in the most crowded states, and at a top that is no saddle. On a conductor's layer the same fits are used, and are less sure, since they were made on insulators. They're corrected there by half of their mean miss on the clean face, for that precursor or else for others. Every site is taken to cover 0.2 nm², to match the calculated one, to ignore its neighbours and to trap each molecule that strikes it while it's empty. Desorption follows from that by detailed balance. “At once” marks a constant over kT/h, about 10¹³ s⁻¹, where this theory fails and no spread is given. A reaction's rate is how fast an unreacted site is converted for good, if that were its only reaction. A product can fall back until its by-product leaves, or until a further step uses it up, which is assumed to take a second. Only the time that a site spends unreacted is counted, so a rate can exceed that step's. An H atom that splits off an arriving molecule on a metal is assumed not to return. The rate includes the wait for a molecule, so it can't exceed the collisions, and methods that all reach that limit may still differ on the barrier. Tunnelling, other conformers and a weakly bound molecule's free gliding are left out, so the spread isn't the whole error. These are single steps on an ideal face, and not rates of growth.", "celsius": [150, 250, 350], "pressures_Pa": {"precursor": 10, "inhibitor": 100}}, "surfaces": {"Ru(0001)": {"is": "bare Ru(0001)", "work_function_eV": {"r²SCAN+rVV10": 5.15}}, "HfO₂": {"is": "amorphous HfO₂ with 6.7 OH per nm²", "note": "This is one patch of 1.2 nm² of one glass, whose sites differ from each other and from other patches'.", "slab's_band_edges_from_the_vacuum_eV": {"r²SCAN+rVV10": {"highest_filled": -5.69, "lowest_empty": -1.4}, "HSE06-D3(BJ)": {"highest_filled": -6.39, "lowest_empty": -1.07}}}}, "precursor_on_the_clean_surfaces": {"HfO₂": {"cell": "1.19 nm², 105 atoms before the gas, 1×1 k-points and 540 eV", "doubts": ["Some of these results are doubtful; see the notes after them."], "whole_molecule": {"held_by": "1 bond between its Hf and the face's O, 1 bond between its N and the face's Hf and 1 hydrogen bond between its N and the face's H", "shortest_distances_Å": {"its Hf to the face's O": 2.12, "its N to the face's Hf": 2.43, "its N to the face's H": 1.7}, "its_most_stretched_bond": "Hf–N, by 14%", "bader_charge_of_the_bound_molecule_e": 0.07, "binding_energy_eV": {"r²SCAN+rVV10": -1.75, "rev-vdW-DF2": -1.42, "optB88-vdW": -1.76, "HSE06-D3(BJ)": -1.78, "ωB97M-V": -1.88, "spread": "0.46 eV (26%)"}, "vibrations": "calculated"}, "fastest_reaction_by_r²SCAN+rVV10_at_250_C": {"equation": "O–H* + HfCp(NMe₂)₃ → O–Hf(C₅H₅)(NMe₂)₂* + HNMe₂", "doubts": ["Some of these results are doubtful; see the notes after them."], "sort": "exchange of its NMe₂ with the face's O–H", "lengths_at_its_top_Å": {"O–H, parting": 1.12, "H–N, forming": 1.45, "Hf–O, forming": 2.11}, "reaction_energy_with_the_by_product_in_the_gas_eV": {"r²SCAN+rVV10": -1.68, "rev-vdW-DF2": -1.4, "optB88-vdW": -1.63, "HSE06-D3(BJ)": -1.87, "ωB97M-V": -1.83, "spread": "0.47 eV (28%)"}, "the_same_with_the_product_settled_to_a_lower_form_which_the_rates_do_not_use_eV": {"r²SCAN+rVV10": -1.89, "rev-vdW-DF2": -1.62, "optB88-vdW": -1.85, "HSE06-D3(BJ)": -2.09, "ωB97M-V": -2.02, "spread": "0.47 eV (25%)"}, "desorption_barrier_of_the_by_product_eV": {"r²SCAN+rVV10": 0.79, "rev-vdW-DF2": 0.63, "optB88-vdW": 0.79, "HSE06-D3(BJ)": 0.6, "ωB97M-V": 0.87, "spread": "0.27 eV (34%)"}, "vibrations": "calculated", "log10_prefactor_per_second_at_250_C": 12.5, "notes_on_the_results": {"doubts": ["Another proposed path, which might be lower, came to nothing in DFT."]}}, "other_reactions": [{"equation": "HfCp(NMe₂)₃ → Hf(C₅H₅)(NMe₂)₂* + NMe₂*", "doubts": ["Some of these results are doubtful; see the notes after them."], "notes_on_the_results": {"doubts": ["No barrier was found.", "At 250 °C its product mostly falls back.", "Its path starts from a shallow minimum 1.08 eV above the bound molecule in r²SCAN+rVV10, so a molecule that has settled needs at least that much.", "On its path the molecule comes near its periodic image, so the values include that contact.", "Its reaction energy is that of a lower form of the product, to which no way was calculated."]}}, {"equation": "O–H* + HfCp(NMe₂)₃ → O–Hf(NMe₂)₃* + CpH", "doubts": ["Some of these results are doubtful; see the notes after them."], "r²SCAN+rVV10": {"reaction_energy_with_the_by_product_in_the_gas_eV": -0.36, "the_same_with_the_product_settled_to_a_lower_form_which_the_rates_do_not_use_eV": -1.19}, "notes_on_the_results": {"doubts": ["On its path the molecule comes near its periodic image, so the values include that contact."]}}], "notes_on_the_results": {"doubts": ["The face has rearranged under the bound molecule, in that 1 of its Hf–O bonds parted. The binding includes that, and no barrier to it was searched for."]}}}, "inhibitor_on_the_clean_surfaces": {"Ru(0001)": {"cell": "1.01 nm², 64 atoms before the gas, 3×3 k-points and 510 eV", "whole_molecule": {"held_by": "3 bonds between its C and the face's Ru", "shortest_distances_Å": {"its C to the face's Ru": 2.14}, "its_most_stretched_bond": "C–C, by 4%", "bader_charge_of_the_bound_molecule_e": -0.39, "binding_energy_eV": {"r²SCAN+rVV10": -2.77, "rev-vdW-DF2": -2.39, "optB88-vdW": -2.13, "spread": "0.64 eV (23%)"}, "vibrations": "calculated", "desorption": {"log10_prefactor_per_second_at_250_C": 16.9, "log10_rate_constant_per_second": {"r²SCAN+rVV10": [-16.2, -9.8, -5.6], "rev-vdW-DF2": [-11.6, -6.1, -2.5], "optB88-vdW": [-8.5, -3.6, -0.4], "spread": [7.7, 6.2, 5.2]}}}, "fastest_reaction_by_r²SCAN+rVV10_at_250_C": {"equation": "C₆H₆ → C₆H₅* + H*, by C–H scission", "doubts": ["Some of these results are doubtful; see the notes after them."], "sort": "scission of one of its C–H bonds", "lengths_at_its_top_Å": {"C–H, parting": 1.64}, "bader_charge_of_the_gas's_atoms_at_its_end_e": -0.83, "barrier_eV": {"r²SCAN+rVV10": 0.87, "rev-vdW-DF2": 0.85, "optB88-vdW": 0.91, "spread": "0.06 eV (7%)"}, "top_eV": {"r²SCAN+rVV10": -1.9, "rev-vdW-DF2": -1.54, "optB88-vdW": -1.22, "spread": "0.68 eV (36%)"}, "reaction_energy_eV": {"r²SCAN+rVV10": -2.45, "rev-vdW-DF2": -2.05, "optB88-vdW": -1.72, "spread": "0.73 eV (30%)"}, "vibrations": "calculated", "log10_prefactor_per_second_at_250_C": 13.0, "notes_on_the_results": {"doubts": ["By r²SCAN+rVV10 at 250 °C its H could return within a second, so its rate holds only if that H is carried off."]}}, "log10_rate_of_the_fastest_reaction_per_site_per_second": {"r²SCAN+rVV10": [4.0, 5.3, 5.4], "rev-vdW-DF2": [4.3, 5.3, 5.4], "optB88-vdW": [3.6, 5.1, 5.4], "spread": [0.7, 0.2, 0.0]}}, "HfO₂": {"cell": "1.19 nm², 105 atoms before the gas, 1×1 k-points and 540 eV", "whole_molecule": {"held_by": "no bond or hydrogen bond, going by distances", "shortest_distances_Å": {"its C to the face's H": 2.27}, "bader_charge_of_the_bound_molecule_e": 0.02, "binding_energy_eV": {"r²SCAN+rVV10": -0.73, "rev-vdW-DF2": -0.59, "optB88-vdW": -0.78, "HSE06-D3(BJ)": -0.89, "ωB97M-V": -0.77, "spread": "0.30 eV (41%)"}, "vibrations": "calculated", "desorption": {"log10_prefactor_per_second_at_250_C": 15.1, "log10_rate_constant_per_second": {"r²SCAN+rVV10": [7.7, 9.1, 10.1], "rev-vdW-DF2": [9.4, 10.5, 11.2], "optB88-vdW": [7.1, 8.6, 9.7], "HSE06-D3(BJ)": [5.8, 7.6, 8.8], "ωB97M-V": [7.2, 8.8, 9.8], "spread": [3.6, 2.9, 2.4]}}}, "reactions": "None was found, of the sorts that are searched."}}, "inhibitor_layers": {"Ru(0001)": {"form": "a layer of whole C₆H₆ molecules (C₆H₆ → C₆H₆*)", "molecules_in_the_cell": 4, "molecules_per_nm2": 2.5, "height_Å": 2.7, "bonds_to_the_face": {"C–Ru": {"for_each_molecule": 6.0, "mean_Å": 2.24}}, "share_of_the_face_hidden_from_above": 0.86, "widest_opening_from_above_Å": 1.4, "widest_opening_with_one_missing_Å": 4.4, "energy_of_adding_the_first_eV": {"r²SCAN+rVV10": -2.83, "rev-vdW-DF2": -2.46, "optB88-vdW": -2.21, "spread": "0.62 eV (22%)"}}, "HfO₂": {"no_layer": "No layer was built, since by r²SCAN+rVV10 the whole molecule leaves within a second even at 100 °C, and no reaction that was found would leave a lasting product within an hour at 1 kPa and up to 400 °C."}}, "precursor_on_a_full_layer": {"Ru(0001)": {"note": "These take the layer as given, though r²SCAN+rVV10 doesn't show it to stay at 350 °C.", "cell": "1.57 nm², with 148 atoms in the slab and its layer, 2×2 k-points and a cutoff of 510 eV", "not_searched": ["No attack on the inhibitor was searched, since none of the usual sorts suits it and this precursor."], "whole_molecule": {"held_by": "no bond or hydrogen bond, going by distances", "shortest_distances_Å": {"its H to an inhibitor's H": 2.04}, "height_of_its_Hf_above_the_undisturbed_layer's_highest_heavy_atom_Å": 4.3, "bader_charge_of_the_bound_molecule_e": 0.01, "binding_energy_eV": {"r²SCAN+rVV10": -0.83, "rev-vdW-DF2": -0.7, "optB88-vdW": -0.95, "spread": "0.25 eV (30%)"}, "vibrations": "estimated", "desorption": {"log10_prefactor_per_second_at_250_C": 19.1, "log10_rate_constant_per_second": {"r²SCAN+rVV10": [10.6, 12.2, "at once"], "rev-vdW-DF2": [12.1, "at once", "at once"], "optB88-vdW": [9.1, 11.0, 12.3], "spread": [3.0, null, null]}}}, "fastest_reaction_by_r²SCAN+rVV10_at_250_C": {"equation": "HfCp(NMe₂)₃ → C₁₁H₂₂HfN₃* + H*, by C–H scission", "doubts": ["Some of these results are doubtful; see the notes after them."], "sort": "scission of one of its C–H bonds", "lengths_at_its_top_Å": {"C–H, parting": 1.63}, "barrier_eV": {"r²SCAN+rVV10": 1.83, "rev-vdW-DF2": 1.77, "optB88-vdW": 1.52, "spread": "0.31 eV (17%)"}, "top_eV": {"r²SCAN+rVV10": 1.01, "rev-vdW-DF2": 1.07, "optB88-vdW": 0.57, "spread": "0.50 eV (50%)"}, "vibrations": "estimated", "log10_prefactor_per_second_at_250_C": 11.9, "notes_on_the_results": {"doubts": ["By r²SCAN+rVV10 at 250 °C its H could return within a second, so its rate holds only if that H is carried off.", "The search moved inhibitors by up to 4.3 Å across the face, and the energies include that. No barrier to those moves was calculated, so the layer may block more than this shows.", "Other bonds changed too, or an inhibitor was pushed up, and the energies include that."]}}, "log10_rate_of_the_fastest_reaction_per_site_per_second": {"r²SCAN+rVV10": [-14.1, -12.1, -10.6], "rev-vdW-DF2": [-14.9, -12.7, -11.2], "optB88-vdW": [-8.9, -7.8, -7.1], "spread": [6.0, 4.9, 4.1]}, "other_reactions": [{"equation": "HfCp(NMe₂)₃ → Hf(C₅H₅)(NMe₂)₂* + NMe₂*", "doubts": ["Some of these results are doubtful; see the notes after them."], "r²SCAN+rVV10": {"top_eV": 1.91}, "notes_on_the_results": {"doubts": ["At 250 °C its product mostly falls back.", "The search moved inhibitors by up to 3.9 Å across the face, and the energies include that. No barrier to those moves was calculated, so the layer may block more than this shows.", "Other bonds changed too, or an inhibitor was pushed up, and the energies include that."]}}]}}, "precursor_on_a_layer_with_one_molecule_missing": {"Ru(0001)": {"note": "These take the layer as given, though r²SCAN+rVV10 doesn't show it to stay at 350 °C.", "cell": "1.57 nm², with 136 atoms in the slab and its layer, 2×2 k-points and a cutoff of 510 eV", "not_searched": ["No further reaction was searched, since in the learned potential the precursor reacts freely with the face itself."], "whole_molecule": {"held_by": "bonding of its C to the face's Ru", "shortest_distances_Å": {"its C to the face's Ru": 2.16}, "height_of_its_Hf_above_the_undisturbed_layer's_highest_heavy_atom_Å": 2.1, "bader_charge_of_the_bound_molecule_e": -0.38, "binding_energy_eV": {"r²SCAN+rVV10": -1.54, "rev-vdW-DF2": -1.34, "optB88-vdW": -1.42, "spread": "0.20 eV (13%)"}, "vibrations": "estimated", "desorption": {"log10_prefactor_per_second_at_250_C": 20.3, "log10_rate_constant_per_second": {"r²SCAN+rVV10": [1.5, 5.1, 7.5], "rev-vdW-DF2": [3.9, 7.1, 9.2], "optB88-vdW": [2.9, 6.3, 8.5], "spread": [2.4, 2.0, 1.7]}}}, "fastest_reaction_by_r²SCAN+rVV10_at_250_C": {"equation": "HfCp(NMe₂)₃ → C₁₁H₂₂HfN₃* + H*, by C–H scission", "doubts": ["Some of these results are doubtful; see the notes after them."], "sort": "scission of one of its C–H bonds", "lengths_at_its_top_Å": {"C–H, parting": 1.5}, "barrier_eV": {"r²SCAN+rVV10": 0.7, "rev-vdW-DF2": 0.77, "optB88-vdW": 0.76, "spread": "0.07 eV (10%)"}, "top_eV": {"r²SCAN+rVV10": -0.84, "rev-vdW-DF2": -0.57, "optB88-vdW": -0.66, "spread": "0.27 eV (32%)"}, "reaction_energy_eV": {"r²SCAN+rVV10": -1.69, "rev-vdW-DF2": -1.34, "optB88-vdW": -1.45, "spread": "0.35 eV (21%)"}, "vibrations": "estimated", "log10_prefactor_per_second_at_250_C": 13.3, "notes_on_the_results": {"doubts": ["By r²SCAN+rVV10 at 250 °C its H could return within a second, so its rate holds only if that H is carried off.", "Its saddle wasn't followed down to the reactants and the products.", "The search moved inhibitors by up to 1.7 Å across the face, and the energies include that. No barrier to those moves was calculated, so the layer may block more than this shows."]}}, "log10_rate_of_the_fastest_reaction_per_site_per_second": {"r²SCAN+rVV10": [4.1, 4.1, 3.9], "rev-vdW-DF2": [3.9, 3.2, 2.3], "optB88-vdW": [4.0, 3.8, 3.0], "spread": [0.2, 0.9, 1.6]}}}, "comparison": {"about": "These are calculated steps on ideal slabs, and no forecast of whether or where a film grows, even where the methods agree. A rule that we built on such steps called 22 of 50 published cases of selective deposition rightly (44%), where always saying “no selectivity” gets 25. What follows comes from the same states as the rates above. The precursor's uptake is how often an empty site gains it for at least a second. Where the bound molecule stays that long, every collision is assumed to count, less any that a calculated saddle before that state turns back. Otherwise it's the collisions times the chance of its likeliest reaction that leaves its central atom there. It has a range where a product can fall back or carry that atom off, or where the whole molecule, if it ignored its neighbours, would fill most sites but leaves within a second, as the further step that uses that state up takes a second or no time. Where r²SCAN+rVV10 has a by-product leave within that second, its calculated exit is the further step, and gives no range. By our own criterion the inhibitor stays where a lone molecule takes the layer's form within 100 s at 100 Pa, and then can't return to the gas within a second. A form that loses an H to a metal, or an acidic one to a bare metallic nitride's N or a metal's adsorbed O (whose hop to the metal is assumed), stays instead unless it's over 0.2 eV uphill in free energy, with that H adsorbed or gone as H₂ at 0.1 Pa, and always where we lack the H's energy. The layer is then taken to be complete, unless heat removes one of its molecules, or takes one over the top of a scission on a metal (other than a β hydrogen's), within a second, which may only thin it, and the precursor then has no rate. Nor has it where a form that wouldn't last crosses such a top, or loses one of two fragments other than H, sooner than it returns to the gas. Otherwise, where no form stays the surface is taken to be clean, though a few molecules may still break there, and where only another form does, whose layer wasn't calculated, the precursor has no rate. A layer is full by our own cut-off on what a further molecule gains, and a missing molecule's site is as it was before the inhibitor came. Further bonds, cross-links and reactions of a molecule's leftover ligands are left out, and only a few sorts of loss were searched. A form that has given off a by-product is assumed not to return, though on a hydroxylated oxide it might, by taking a neighbouring OH's proton.", "the_inhibitor's_fate": {"Ru(0001)": {"r²SCAN+rVV10": ["stays", "stays", "is thinned by heat"], "rev-vdW-DF2": ["stays", "is thinned by heat", "is thinned by heat"], "optB88-vdW": ["stays", "is thinned by heat", "is thinned by heat"]}, "HfO₂": {"r²SCAN+rVV10": ["doesn't stay", "doesn't stay", "doesn't stay"], "rev-vdW-DF2": ["doesn't stay", "doesn't stay", "doesn't stay"], "optB88-vdW": ["doesn't stay", "doesn't stay", "doesn't stay"], "HSE06-D3(BJ)": ["doesn't stay", "doesn't stay", "doesn't stay"], "ωB97M-V": ["doesn't stay", "doesn't stay", "doesn't stay"]}}, "log10_of_the_precursor's_uptake_on_Ru(0001)_over_that_on_HfO₂": {"without the inhibitor": {"r²SCAN+rVV10": [0.0, 0.0, 0.0], "rev-vdW-DF2": [0.0, 0.0, 0.3], "optB88-vdW": [0.0, 0.0, 0.0], "spread": [0.0, 0.0, 0.3]}}, "at_250_C": {"the inhibitor": "By r²SCAN+rVV10, on Ru(0001) the inhibitor stays, and on HfO₂ it doesn't stay. On Ru(0001) the full layer's last molecule desorbs in about 10^0 s. On Ru(0001) no rate is given for the layer's loss by H₂O. By rev-vdW-DF2 and optB88-vdW, on Ru(0001) it is thinned by heat.", "without the inhibitor": "By r²SCAN+rVV10, on Ru(0001) the precursor binds by 3.5 eV and stays, and is assumed to be taken up at every collision, which is an upper limit, as any barrier on its way in is left out. On HfO₂ the precursor is taken up by reacting (O–H* + HfCp(NMe₂)₃ → O–Hf(C₅H₅)(NMe₂)₂* + HNMe₂), at about 10^4 s⁻¹. Its calculated uptake is within tenfold on the two by all 3 methods. It's over 1 s⁻¹ on both by all 3 methods."}}, "run_times": {"about": "Measured hours of all the calculations that this pair draws on, most of which other records share. A card is a GPU.", "programs": ["dft", "dft", "PET-MAD-S 1.6.0", "simple-dftd3 1.7"], "r²SCAN+rVV10": {"core_hours": 827.39, "card_hours": 0.13}, "rev-vdW-DF2": {"core_hours": 111.55}, "optB88-vdW": {"core_hours": 90.62}, "HSE06-D3(BJ)": {"core_hours": 2.88, "card_hours": 0.1}, "ωB97M-V": {"core_hours": 8.89, "card_hours": 0.23}, "searches, and other runs": {"core_hours": 317.21, "card_hours": 0.23}}}